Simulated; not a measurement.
{"formula": "Mg3As2", "space_group": "P4_2/nmc", "property": "Bader charges", "method": {"name": "r²SCAN, with Bader's analysis of the density", "program": "our DFT code", "known_error": "In our tests on over 100 crystals, our DFT code's and VASP's mean charges of an element differed by 0.01 e in the median, and by about 0.3 e at most, in perchlorates, where our DFT code's match a calculation with all the electrons."}, "notes": ["A Bader charge is not an oxidation state: in a salt it's usually smaller, and in an alloy it also counts how the atoms share the space.", "Our own script averages the atoms' charges, and gives any maximum of the density on a bond between two like atoms of a non-metal or metalloid to those atoms.", "The remaining notes are on the crystal's structure and ground state.", "The gap in r²SCAN is typically 20 to 30% too narrow, by our tests."], "caution": "The crystal's structure or ground state is in some doubt; see the notes after the results.", "values": {"mean_charges_e": {"Mg": 1.6, "As": -2.41}, "mean_basin_volumes_Å3": {"Mg": 7.1, "As": 48.6}}, "structure": {"origin_choice": 2, "cell": {"a": 8.728, "c": 12.445}, "sites": [["Mg", "8g", 0.25, 0.0275, 0.1219], ["Mg", "8g", 0.25, 0.5065, 0.381], ["Mg", "8g", 0.25, 0.5238, 0.8595], ["As", "4c", 0.75, 0.25, 0.5022], ["As", "4d", 0.25, 0.25, 0.481], ["As", "8f", 0.0066, 0.9934, 0.25]], "relaxed_in": "r²SCAN", "starting_structure": "a guess, made by putting other elements into another crystal's structure, and relaxing or resizing it with learned potentials"}, "ground_state": {"method": "r²SCAN", "program": "our DFT code", "energy_above_hull_meV_per_atom": 18, "magnetic_order": "none"}, "notes_on_the_results": {"notes": ["The remaining notes are on the crystal's structure and ground state.", "The crystal lies 18 meV per atom above another structure of this formula, a measured one (COD 1011347) in space group Ia-3."]}, "run_times": {"this_property": ["Our DFT code, r²SCAN single point with Bader charges (40 atoms, 36 k-points): 24 s on 16 vCPUs (Intel Xeon)."]}}